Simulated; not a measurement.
{"formula": "MgZnO2", "space_group": "Pmc2_1", "property": "surface energy and band edges", "of": {"face": "(1 1 0)", "termination": "MgZnO2, with MgZnO2 at 0.94 Å beneath it as cut"}, "method": {"name": "r²SCAN on a slab, with HSE06 for the band edges that are marked so", "program": "dft", "known_error": "In our tests on ten faces, ionisation energies were on average 0.4 eV off in HSE06 and 0.8 in r²SCAN, and up to 1.1 and 1.7 too low (MgO), and seven faces' affinities 0.3 and 0.4 eV off on average, and up to 0.9 and 1.2; the surface energy is untested."}, "notes": ["The band edges are the crystal's own, and leave out the face's states in the gap.", "The cut breaks 6.0 Mg–O (1.96 Å) and 6.0 Zn–O (1.98 Å) bonds per nm², for the two new faces together.", "The slab is bare and stoichiometric. A learned potential (PET-OMat) chose its cut and starting positions, from which r²SCAN relaxed it, with its middle held. A reconstruction may have been missed.", "The remaining notes are on the crystal's structure and ground state.", "The gap in r²SCAN is typically 20 to 30% too narrow, by our tests."], "structure": {"cell": {"a": 3.265, "b": 5.614, "c": 5.153}, "sites": [["Mg", "2a", 0, 0.1706, 0], ["Zn", "2b", 0.5, 0.3329, 0.5002], ["O", "2a", 0, 0.1638, 0.6163], ["O", "2b", 0.5, 0.3324, 0.1146]], "relaxed_in": "r²SCAN", "starting_structure": "an ordered model of a disordered alloy, made by putting other elements into a structure from the Materials Project or the Crystallography Open Database and relaxing it with the learned potential PET-OMat", "slab": {"atoms": 48, "thickness_A": 16.9, "surface_cell": {"a": 5.15, "b": 6.49, "gamma": 90.0}}}, "values": {"surface_energy_J_per_m2": 1.3, "ionisation_energy_eV": 6.0, "electron_affinity_eV": 3.34, "ionisation_energy_hse06_eV": 6.82, "electron_affinity_hse06_eV": 2.96, "gap_at_face_eV": 2.32, "filled_surface_states_above_valence_top_eV": 0.34, "tensile_surface_stress_averaged_over_directions_N_per_m": -1.2, "outer_atoms_move_out_from_slab_middle_A": {"O": -0.05, "Zn": -0.35, "Mg": -0.17}}, "ground_state": {"method": "r²SCAN", "program": "dft", "energy_above_hull_meV_per_atom": 51, "magnetic_order": "none"}, "run_times": {"this_property": ["The learned potential PET-OMat, first guess at the structure, which DFT may not use (8 atoms): 9 s on 4 vCPUs (Intel Xeon).", "The learned potential PET-OMat, screening and relaxations of candidate slabs, 3 runs (at most 128 atoms): from 31 s (1 face) to 3.1 min (13 faces) on 16 vCPUs, summing to 4.7 min.", "r²SCAN relaxation in a fixed cell, 5 runs (cell with vacuum): from 9 s (32 atoms, 20 k-points, 4 steps) to 19 s (48 atoms, 12 k-points, 4 steps) on 16 vCPUs (AMD EPYC), summing to 70 s.", "r²SCAN relaxation in a fixed cell (32 atoms, 12 k-points, cell with vacuum, 4 steps): 25 s on 4 vCPUs (AMD EPYC 9R45).", "r²SCAN single point, 10 runs: from 7 s (8 atoms, 140 k-points) to 55 s (32 atoms, 16 k-points, cell with vacuum) on 4 vCPUs, summing to 3.7 min.", "r²SCAN single point, 3 runs (48 atoms, 16 k-points, cell with vacuum): 19 to 20 s each on 16 vCPUs (AMD EPYC), summing to 58 s.", "r²SCAN single point with band energies, 3 runs (cell with vacuum): from 26 s (48 atoms, 16 k-points, bands at 22 k-points) to 39 s (32 atoms, 28 k-points, bands at 37 k-points) on 16 vCPUs, summing to 1.7 min.", "r²SCAN single point with band energies, 2 runs (8 atoms, bands at 1 k-point): 7 s (108 k-points) and 7 s (64 k-points) on 4 vCPUs (AMD EPYC).", "HSE06 single point with band energies (8 atoms, 108 k-points, bands at 1 k-point): 14 s on 16 vCPUs (AMD EPYC).", "HSE06 single point, 3 runs (cell with vacuum): from 59 s (24 atoms, 12 k-points) to 2.7 min (32 atoms, 9 k-points) on 16 vCPUs (AMD EPYC), summing to 6.3 min.", "Together these used 4.3 vCPU-hours.", "These runs were for 3 cuts of its faces together."]}}